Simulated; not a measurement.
{"material": "amorphous SiO₂/largely crystalline HfO₂ with an oxide layer of 75% Nb and 25% Sc", "family": "dipole layers between amorphous silica and largely crystalline hafnia", "design": {"dopant": "Sc", "codopant": "Nb", "share": 75}, "added_cations_1e14_per_cm2": {"Nb": 5.44, "Sc": 1.81}, "method": "Learned potentials made this structure. NEP89 quenched the two films, and PET-MAD relaxed them, and then, with every mass set to 25 u, melted the middle of the stack at 5000 K, held it at 3200 K for 4.5 ps, cooled it to 1400 K in 9 ps and then to 100 K, and relaxed it. r²SCAN at 500 eV (PAW, Γ point, dipole correction) then relaxed it for up to 12 steps, towards 0.12 eV/Å. Atoms tagged 0 stayed where the potentials put them, and those tagged 2 moved as one body. The undoped stacks' and crystalline oxides' values were calculated beforehand in the DFT code, with the same PAW files. A threshold shift is the vacuum step of a blank, which is the same stack with a layer of HfO₂, less this stack's.", "check_against_measurements": "This method missed its check: for six elements, differences between mean shifts were 0.32 V off, where 0.25 was allowed and predicting no change gives 0.44. That supports a large change's direction, and not its size. The other quantities are unchecked. No measured shift was compared for Nb. Measured with Sc alone, in other stacks: −0.05 V for a whole film of its oxide, with fixed charge taken out (Adachi et al., ECS Transactions 11(4), 157, 2007).", "limits": "There is no silicon channel, gate metal or fixed charge, and the layer was put at the interface by hand. The potentials have no explicit long-range electrostatics. PET-MAD's energies favour large dipoles more than r²SCAN's do, so it probably exaggerates differences between layers. The slab's free faces can set its gap. The melt's height is fixed by an assumed volume for each oxide, which the added thickness mostly repeats.", "note": "This is one small glass. Its step scatters from glass to glass by 0.6 to 1.2 V, depending on the layer, so only the mean of many is a prediction. A state's shares are as the DFT code divides it among the atoms, and another division would give other shares.", "zero_of_the_shifts": "The blank only adds HfO₂ to HfO₂, which should shift nothing, yet its vacuum step lies 0.26 ± 0.05 V from that of the stack with no layer, for an unknown cause. So the zero of these shifts is unsure by about that much, and those from the blank were mostly more negative than the measured ones. This layer's mean shift is negative from the blank and positive from the stack with no layer, so the calculation doesn't show which way it moves a threshold.", "threshold_shift_of_all_cells_V": {"mean": -0.205, "standard_error": 0.066, "cells": 126, "mean_from_the_stack_with_no_layer": 0.056}, "r2SCAN": {"vacuum_step_hafnia_less_silica_eV": -1.82, "slab_gap_eV": 2.976, "highest_filled_state_shares": {"O": 0.95, "Si": 0.04, "Hf": 0.0, "Nb": 0.0, "Sc": 0.01}, "lowest_empty_state_shares": {"O": 0.33, "Si": 0.0, "Hf": 0.02, "Nb": 0.63, "Sc": 0.01}, "threshold_shift_V": 0.276, "largest_force_left_eV_per_angstrom": 0.101, "dopants": {"Nb": {"effective_coordination_number": 4.66, "oxygen_bond_angstrom": 1.926, "share_of_its_oxygens_on_Si": 0.18, "share_of_its_oxygens_on_Hf": 0.55}, "Sc": {"effective_coordination_number": 3.79, "oxygen_bond_angstrom": 2.003, "share_of_its_oxygens_on_Si": 0.56, "share_of_its_oxygens_on_Hf": 0.33}}, "Si_O_Si_bridges": 43, "oxygens_on_one_Si": 10, "O_O_bonds": 0}, "structure_from_the_learned_potentials": {"cell_angstrom": [10.5, 10.5, 30.0], "elements": "O Si Si Si O O O Si O O O O O O O Si O O Si Si O O Si O O Si O O Si O Si O Si O Si O O O Si O O O O O Si Si O O O Si O O O O Si O O Si O O O O O Si O Si O Si Si Si O O O O O Hf O Hf O O Hf Hf Hf Hf Hf O O O Hf O O O O Hf O Hf O O O O O O O O O O O O O Hf O Hf Hf O Hf Hf O O O O Hf Hf O O O Hf O O Hf O Hf Hf Hf O O O Hf O O O O Hf O O O O O Nb O Sc Sc O Nb O Nb O O O O Nb Nb O O O O O Nb O O O", "tags": "11101010011010101100010010001110100001111110111101101010100001010011101011112111111121212122222122121222122212212221111121112221112222112212212111111111111111111111111111", "positions_angstrom": [[0.505, 10.028, 12.347], [6.073, 9.842, 10.364], [1.989, 5.437, 11.195], [6.634, 8.382, 7.674], [5.325, 10.029, 19.934], [3.826, 2.789, 8.988], [6.747, 0.849, 10.365], [9.465, 2.589, 8.441], [0.504, 2.255, 7.977], [1.504, 5.775, 17.125], [1.037, 5.624, 9.882], [0.215, 10.23, 7.935], [6.672, 9.159, 11.729], [9.564, 5.928, 6.254], [4.482, 9.636, 10.367], [0.152, 10.073, 6.299], [2.37, 3.849, 11.052], [6.847, 4.681, 11.857], [8.408, 1.641, 6.004], [4.251, 2.934, 7.449], [5.741, 6.997, 7.675], [2.78, 0.397, 12.251], [5.97, 5.375, 7.596], [7.142, 5.053, 6.532], [5.992, 6.861, 10.833], [5.689, 0.572, 6.266], [8.088, 7.968, 7.13], [10.138, 7.206, 8.564], [1.28, 0.822, 11.792], [1.008, 5.516, 12.507], [6.054, 5.275, 10.55], [8.391, 1.663, 7.639], [3.801, 3.314, 10.528], [6.766, 9.087, 9.116], [2.854, 0.858, 6.312], [1.548, 0.157, 5.64], [4.211, 0.313, 5.596], [1.294, 0.88, 10.168], [10.401, 6.734, 10.044], [6.838, 6.901, 13.325], [4.394, 2.257, 11.599], [8.903, 8.605, 12.666], [4.584, 4.694, 10.647], [4.683, 4.481, 7.149], [9.874, 9.21, 11.548], [5.977, 7.787, 12.198], [4.549, 8.107, 12.821], [9.103, 2.263, 9.975], [3.076, 2.492, 6.387], [9.614, 2.442, 13.018], [9.312, 6.121, 11.112], [6.43, 4.784, 9.032], [0.322, 8.135, 10.783], [9.149, 4.119, 8.045], [6.543, 5.234, 13.359], [2.651, 0.53, 7.922], [2.902, 6.745, 11.206], [9.586, 7.378, 7.031], [9.504, 0.503, 5.606], [8.792, 3.213, 5.606], [6.974, 1.133, 5.416], [0.616, 2.1, 12.475], [6.045, 9.573, 6.761], [3.963, 1.37, 12.885], [5.433, 1.809, 7.303], [8.686, 4.574, 6.551], [9.101, 10.186, 10.529], [8.292, 1.088, 10.767], [9.9, 5.47, 12.518], [1.196, 0.878, 8.556], [8.481, 1.512, 12.314], [10.424, 8.464, 6.134], [8.686, 2.862, 20.763], [10.31, 8.188, 18.762], [1.528, 2.737, 20.963], [7.388, 5.886, 17.582], [10.28, 1.312, 22.769], [3.444, 3.982, 20.455], [6.318, 2.283, 15.323], [7.627, 5.165, 19.401], [1.399, 7.004, 18.755], [1.629, 1.497, 19.267], [10.044, 9.11, 20.407], [6.761, 8.634, 20.336], [6.78, 5.091, 24.158], [3.266, 2.256, 14.08], [5.031, 9.043, 24.522], [5.038, 4.968, 20.066], [5.031, 7.675, 23.052], [10.195, 8.832, 14.962], [3.275, 3.84, 22.572], [6.779, 6.559, 22.763], [10.283, 3.84, 22.575], [10.279, 5.089, 24.16], [3.277, 1.311, 22.766], [8.098, 3.046, 15.811], [5.026, 3.794, 24.522], [1.532, 9.04, 24.524], [3.342, 2.65, 18.896], [10.278, 6.559, 22.767], [1.65, 8.578, 17.006], [1.531, 3.793, 24.534], [1.528, 0.982, 24.584], [8.529, 0.986, 24.583], [3.021, 0.132, 19.519], [8.526, 6.238, 24.581], [6.786, 3.838, 22.574], [5.03, 0.984, 24.576], [6.649, 2.102, 19.182], [5.03, 2.425, 23.051], [6.787, 9.088, 22.568], [4.893, 1.099, 18.756], [1.529, 7.674, 23.049], [1.528, 6.236, 24.581], [8.53, 7.676, 23.05], [0.085, 4.236, 20.476], [6.682, 4.007, 17.123], [10.25, 5.525, 18.974], [1.783, 0.346, 15.039], [1.461, 8.19, 20.819], [10.279, 10.336, 24.155], [3.489, 8.857, 20.378], [10.454, 0.556, 19.924], [5.052, 0.436, 13.549], [3.281, 6.56, 22.767], [6.782, 10.34, 24.154], [10.282, 9.089, 22.568], [7.002, 7.849, 18.461], [8.662, 1.493, 19.192], [8.542, 7.855, 20.991], [1.529, 2.427, 23.058], [8.531, 2.429, 23.056], [3.278, 10.336, 24.153], [8.534, 3.794, 24.533], [8.273, 7.385, 16.33], [7.323, 9.414, 15.241], [3.278, 5.089, 24.158], [6.783, 1.311, 22.764], [8.13, 10.064, 19.621], [5.031, 6.236, 24.584], [8.533, 9.043, 24.525], [6.616, 3.795, 20.397], [3.279, 9.088, 22.567], [3.753, 3.655, 16.265], [8.801, 2.145, 17.398], [5.576, 6.099, 16.552], [5.082, 7.731, 20.998], [5.31, 4.441, 15.767], [1.843, 5.29, 20.274], [3.235, 8.642, 11.545], [5.756, 0.446, 15.366], [5.03, 4.942, 13.888], [0.729, 9.897, 16.307], [6.326, 10.454, 17.417], [0.271, 4.444, 17.305], [9.437, 2.238, 14.588], [9.359, 3.977, 12.624], [4.928, 2.54, 20.985], [3.251, 7.632, 18.941], [7.722, 9.194, 17.148], [8.71, 7.937, 14.427], [9.443, 6.295, 13.851], [4.093, 1.039, 16.738], [0.264, 3.087, 18.811], [9.089, 4.837, 16.594], [1.365, 0.969, 17.363], [2.608, 1.959, 15.85], [7.351, 4.625, 14.6], [9.35, 10.077, 17.133], [1.168, 3.219, 16.152]]}, "structure_after_r2SCAN": {"cell_angstrom": [10.5, 10.5, 30.0], "elements": "O Si Si Si O O O Si O O O O O O O Si O O Si Si O O Si O O Si O O Si O Si O Si O Si O O O Si O O O O O Si Si O O O Si O O O O Si O O Si O O O O O Si O Si O Si Si Si O O O O O Hf O Hf O O Hf Hf Hf Hf Hf O O O Hf O O O O Hf O Hf O O O O O O O O O O O O O Hf O Hf Hf O Hf Hf O O O O Hf Hf O O O Hf O O Hf O Hf Hf Hf O O O Hf O O O O Hf O O O O O Nb O Sc Sc O Nb O Nb O O O O Nb Nb O O O O O Nb O O O", "tags": "11101010011010101100010010001110100001111110111101101010100001010011101011112111111121212122222122121222122212212221111121112221112222112212212111111111111111111111111111", "positions_angstrom": [[0.551, 9.998, 12.343], [6.151, 9.784, 10.427], [2.097, 5.407, 11.121], [6.634, 8.382, 7.674], [5.803, 9.878, 20.001], [3.826, 2.789, 8.988], [6.822, 0.793, 10.462], [9.465, 2.589, 8.441], [0.504, 2.255, 7.977], [1.842, 5.498, 17.147], [1.14, 5.62, 9.813], [0.215, 10.23, 7.935], [6.776, 9.049, 11.751], [9.564, 5.928, 6.254], [4.563, 9.591, 10.454], [0.152, 10.073, 6.299], [2.441, 3.819, 11.014], [7.034, 4.614, 11.871], [8.408, 1.641, 6.004], [4.251, 2.934, 7.449], [5.741, 6.997, 7.675], [2.869, 0.217, 12.291], [5.97, 5.375, 7.596], [7.142, 5.053, 6.532], [6.069, 6.762, 10.882], [5.689, 0.572, 6.266], [8.088, 7.968, 7.13], [10.138, 7.206, 8.564], [1.407, 0.729, 11.782], [1.129, 5.527, 12.438], [6.158, 5.181, 10.595], [8.391, 1.663, 7.639], [3.861, 3.221, 10.55], [6.766, 9.087, 9.116], [2.854, 0.858, 6.312], [1.548, 0.157, 5.64], [4.211, 0.313, 5.596], [1.369, 0.82, 10.164], [10.488, 6.706, 10.01], [6.967, 6.805, 13.368], [4.381, 2.086, 11.573], [9.032, 8.525, 12.673], [4.743, 4.514, 10.804], [4.683, 4.481, 7.149], [9.959, 9.158, 11.526], [6.087, 7.68, 12.246], [4.659, 7.994, 12.873], [9.139, 2.22, 9.973], [3.076, 2.492, 6.387], [9.812, 2.378, 12.981], [9.411, 6.061, 11.068], [6.43, 4.784, 9.032], [0.424, 8.091, 10.772], [9.149, 4.119, 8.045], [6.741, 5.134, 13.389], [2.651, 0.53, 7.922], [3.068, 6.666, 11.113], [9.586, 7.378, 7.031], [9.504, 0.503, 5.606], [8.792, 3.213, 5.606], [6.974, 1.133, 5.416], [0.817, 2.042, 12.46], [6.045, 9.573, 6.761], [4.062, 1.208, 12.896], [5.433, 1.809, 7.303], [8.686, 4.574, 6.551], [9.162, 10.11, 10.504], [8.385, 1.024, 10.787], [10.027, 5.396, 12.449], [1.196, 0.878, 8.556], [8.67, 1.418, 12.328], [10.424, 8.464, 6.134], [9.185, 2.693, 20.81], [10.877, 7.993, 18.802], [2.038, 2.539, 21.003], [7.668, 5.737, 17.588], [10.802, 1.154, 22.82], [3.943, 3.782, 20.497], [6.612, 2.116, 15.361], [8.042, 4.984, 19.375], [1.912, 6.741, 18.752], [2.11, 1.288, 19.287], [10.58, 8.91, 20.445], [7.268, 8.514, 20.405], [7.302, 4.933, 24.209], [3.38, 2.099, 14.092], [5.553, 8.885, 24.573], [5.522, 4.79, 20.144], [5.553, 7.517, 23.103], [10.502, 8.601, 14.969], [3.797, 3.683, 22.623], [7.301, 6.401, 22.814], [10.805, 3.682, 22.626], [10.801, 4.932, 24.212], [3.799, 1.154, 22.818], [8.372, 2.921, 15.845], [5.549, 3.636, 24.574], [2.054, 8.882, 24.575], [3.819, 2.448, 18.938], [10.8, 6.402, 22.818], [2.117, 8.273, 16.914], [2.054, 3.635, 24.586], [2.051, 0.825, 24.635], [9.051, 0.828, 24.634], [3.492, -0.076, 19.546], [9.048, 6.08, 24.632], [7.308, 3.681, 22.626], [5.552, 0.826, 24.627], [7.149, 1.921, 19.228], [5.552, 2.267, 23.102], [7.309, 8.93, 22.62], [5.371, 0.918, 18.79], [2.051, 7.517, 23.1], [2.05, 6.078, 24.633], [9.052, 7.519, 23.101], [0.57, 4.001, 20.531], [6.968, 3.855, 17.146], [10.675, 5.285, 19.055], [2.119, 0.076, 15.079], [1.976, 7.992, 20.902], [10.802, 10.179, 24.206], [3.985, 8.662, 20.415], [10.951, 0.355, 19.984], [5.212, 0.346, 13.56], [3.803, 6.402, 22.818], [7.304, 10.182, 24.205], [10.804, 8.931, 22.619], [7.401, 7.709, 18.52], [9.175, 1.335, 19.191], [9.053, 7.707, 21.036], [2.051, 2.27, 23.109], [9.054, 2.271, 23.107], [3.801, 10.178, 24.205], [9.057, 3.636, 24.584], [8.498, 7.244, 16.328], [7.64, 9.303, 15.26], [3.8, 4.931, 24.21], [7.305, 1.153, 22.815], [8.61, 9.909, 19.629], [5.553, 6.079, 24.636], [9.055, 8.885, 24.576], [7.111, 3.615, 20.433], [3.801, 8.93, 22.618], [4.041, 3.423, 16.297], [9.188, 2.011, 17.384], [5.82, 5.931, 16.614], [5.596, 7.574, 21.046], [5.569, 4.284, 15.795], [2.344, 5.066, 20.238], [3.351, 8.541, 11.588], [6.029, 0.287, 15.349], [5.244, 4.782, 13.935], [1.127, 9.594, 16.329], [6.684, 10.319, 17.447], [0.555, 4.22, 17.37], [9.686, 2.212, 14.557], [9.534, 3.888, 12.525], [5.435, 2.36, 21.034], [3.724, 7.453, 18.961], [8.072, 9.045, 17.186], [8.952, 7.839, 14.42], [9.555, 6.164, 13.804], [4.442, 0.847, 16.755], [0.638, 2.824, 18.876], [9.394, 4.699, 16.638], [1.768, 0.685, 17.415], [2.915, 1.745, 15.906], [7.561, 4.511, 14.631], [9.732, 9.855, 17.169], [1.46, 2.957, 16.267]]}, "run_times": ["melt and quench of 2 cells with the learned potential PET-MAD, 64 runs (170 atoms): 2,147 to 6,907 s each on 4 vCPUs (AMD EPYC, Intel Xeon).", "r²SCAN relaxation, 126 runs (170 atoms): 148 to 974 s each on 16 vCPUs (AMD EPYC, Intel Xeon).", "HSE06 single point, 4 runs (170 atoms): 543 to 800 s each on 16 vCPUs (AMD EPYC, Intel Xeon)."]}